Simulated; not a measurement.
{"molecule": "MoMeF5", "what": "How pentafluoro(methyl)molybdenum ionises, takes up an electron and breaks into ions, in the gas", "formula": "CH3F5Mo", "ligands": {"Me": "methyl"}, "about": "Each species is calculated as one molecule in vacuum, in its lowest form found. Molecules are chosen to fill series, and some have never been made.", "series": ["The ions of MoF5X, in the gas", "The ions of MoMe₆₋ₙFₙ, in the gas", "The ions of MoMeFₙ, in the gas", "Ions by the loss of X from MoF5X, in the gas", "Ions by the loss of Me from MoMeFₙ, in the gas", "Ions by the loss of F from MoF5X, in the gas", "Ions by the loss of F from MoMeFₙ, in the gas"], "method": {"program": "PySCF 2.15.1, with density fitting. Our own code converges most of its orbitals, by direct minimisation, moves the atoms, and does some of its sums in a faster order.", "structures": "Relaxed in ωB97X-D3(BJ) and def2-TZVP (def2-SVP on C and H past 12 atoms), with core potentials beyond Kr, and with diffuse s and p functions for an anion. Differences of its forces gave the harmonic vibrations. Hirshfeld's charges and spins rest on spherical, spin-restricted Hartree–Fock atoms in their ground configurations, with fractional fillings.", "search": "A neutral's shapes, conformers and spins were searched with the learned potential OrbMol-v2, and then with DFT. Each ion was relaxed in its likely spins, first in def2-SVP, from the neutral's structure, from forms that the potential proposed and, with up to 8 atoms, from stretched and bent ones. It's the lowest form that any start reached, even if its bonds changed. Other isomers weren't searched for, and may lie lower.", "energies": "Differences of single points on those structures, with all electrons and scalar relativity (X2C), in x2c-TZVPPall with diffuse s, p and d functions (on H, x2c-TZVPall with a diffuse s). Each electronic state is the lowest found in ωB97X-D3(BJ), and the other methods start from it. Open shells are unrestricted, and so is a singlet where that was found to lower it. The main method is ωB97M-V, whose VV10 term is added after convergence, and B2GP-PLYP is a double hybrid. Each species has the spin that is lowest in ωB97M-V, unless all three other functionals put another lower. PBE0, and r²SCAN more so, tend to spread a hole or an extra electron too widely, which makes such ions too stable. An anion counts only if it holds its electron, in ωB97M-V and at its own structure, since the energy of one that doesn't depends on the basis.", "CCSD(T)": "On BHandHLYP's determinant of the same state, in x2c-QZVPPall with diffuse s to f functions (on H, x2c-TZVPPall with diffuse s and p). The empty orbitals are cut to the natural ones with fillings over about 10⁻⁴, and MP2 adds the rest. The valence is correlated, with the outer core of groups 1 to 12 and the filled d shell of groups 13 and 14. It isn't extrapolated to a complete basis.", "shared_terms": "Every method's value includes the same spin–orbit shift, from two-component X2C with Boettger's screening, in a split-valence basis, with 30% exact and 70% non-collinear Slater exchange, whose spin part is scaled where a transition metal's spin would otherwise change. In tests that scaling itself lowered a state by up to 0.14 eV (2% of an ionisation energy), and which states had it isn't recorded. The shift can also miss much of a degenerate level's lowering, which matters most in small radicals of heavy metals. Adiabatic values and thresholds are for 0 K, with the same unscaled zero-point energies. Vertical ones have none. An affinity is positive where the anion lies below the neutral.", "neutrals_whose_search_was_refined_in_PBE0-D3(BJ)_in_dft": ["MoMeF5", "MoF5", "CH3"]}, "checks_against_measurements": ["On 24 measured vertical ionisation energies of transition metals' compounds (d⁰ and d¹⁰ halides and oxides, metallocenes and two carbonyls), ωB97M-V is off by a mean of 0.22 eV (2.3%), which passes the limit of 5% that was set beforehand, as do its trends. It had no case like this one, so this counts as unchecked.", "On 23 measured adiabatic ionisation energies of transition metals' compounds (small oxides, carbonyls, Cp compounds and three monofluorides), ωB97M-V is off by a mean of 0.22 eV (2.9%), which passes the limit of 5% that was set beforehand, as do its trends. It had no case like this one, so this counts as unchecked.", "On 36 measured adiabatic electron affinities of transition metals' compounds (mostly oxides and carbonyls, with only two halides), ωB97M-V is off by a mean of 0.20 eV (9.8%), which passes the limit of 12% that was set beforehand, as do its trends. It had no case like this one, so this counts as unchecked.", "On 14 measured vertical detachment energies (two thirds of them of metal halides' closed-shell anions), ωB97M-V is off by a mean of 0.13 eV (2.7%), but that is too few to judge. It gave no value for 1 more. Its mean signed error is -2.0%, and its largest is 0.22 eV. Its differences between related molecules are 17% off, and 5 of the 5 that are clearly not zero have the right sign. The other methods' mean errors are PBE0-D3(BJ) 11.1% on 14, r²SCAN-D4 15.0% on 14, B2GP-PLYP-D3(BJ) 5.4% on 14, CCSD(T) 1.2% on 14.", "On 16 measured thresholds of dissociative ionisation (of halomethanes, three hydrides and three carbonyls), ωB97M-V is off by a mean of 0.25 eV (2.1%), which passes the limit of 3% that was set beforehand, as do its trends. It had no case like this one, so this counts as unchecked.", "Vertical affinities and the other thresholds have no check of their own."], "check_of_the_search": "120 of these molecules, of up to 25 atoms, were drawn at random and calculated again from other starts, with twice the search. Of 63 main-group ones, 59 kept their ionisation energies and adiabatic affinity within 0.05 eV (about 0.5% of an ionisation energy), and in 1 a value changed by over 0.2 eV or only one search found the ion. Of 57 with a transition metal, 54 kept their ionisation energies and adiabatic affinity within 0.05 eV (about 0.5% of an ionisation energy), and in none a value changed by over 0.2 eV or only one search found the ion.", "check_in_a_second_code": "Psi4 1.11 repeated ωB97M-V's single points for 56 small molecules drawn at random, from its own first guess and with no search for the electronic state. Of 99 adiabatic ionisation energies and affinities, 88 agree within 0.02 eV (about 0.2% of an ionisation energy, or 1% of an affinity), and 9 differ by over 0.1 eV. In 8 of those Psi4's total energies are the higher, as they would be if it stopped in a higher state. The median difference is 0.3 meV. ", "doubts": ["Some of these results are doubtful; see the notes after them."], "ionisation": {"vertical_ionisation_energy": {"eV": {"ωB97M-V": 11.95, "PBE0-D3(BJ)": 11.75, "r²SCAN-D4": 11.42, "B2GP-PLYP-D3(BJ)": 11.77, "CCSD(T)": 11.95}, "agreement": "They agree on its sign, and span 0.53 eV (4% of ωB97M-V's).", "of_which_eV": {"spin–orbit": 0.0}}, "adiabatic_ionisation_energy": {"the_ion_is": "rearranged", "eV": {"ωB97M-V": 8.35, "PBE0-D3(BJ)": 8.49, "r²SCAN-D4": 8.83, "B2GP-PLYP-D3(BJ)": 8.5, "CCSD(T)": 8.53}, "agreement": "They agree on its sign, and span 0.48 eV (6% of ωB97M-V's).", "of_which_eV": {"zero-point": 0.02, "spin–orbit": 0.0}}, "the_ion's_relaxation_from_the_neutral's_structure_in_ωB97M-V_eV": -3.61, "the_orbital_that_is_emptied_in_ωB97M-V": {"percent_on": {"C 2p": 44, "F 2p": 23, "Mo 4d": 23, "H 1s": 4}, "rms_radius_Å": 1.6, "without_that_electron_it_is_a": "doublet"}, "notes": ["MoMeF5⁺ has 1 stretched or broken Mo–C bond (3.38 Å) and 1 new C–F contact at a bonding distance (1.48 Å).", "A spectrum is unlikely to show the adiabatic value, since that form is so unlike the neutral, and a barrier may lie between them.", "In the search's def2-SVP, the lowest form with the neutral's bonds is a doublet 2.3 eV higher, which may not be a minimum."]}, "attachment": {"vertical_electron_affinity": {"eV": {"ωB97M-V": 3.06, "PBE0-D3(BJ)": 2.91, "r²SCAN-D4": 2.5, "B2GP-PLYP-D3(BJ)": 2.89, "CCSD(T)": 3.02}, "agreement": "They agree on its sign, and span 0.56 eV (18% of ωB97M-V's).", "of_which_eV": {"spin–orbit": 0.0}}, "adiabatic_electron_affinity": {"eV": {"ωB97M-V": 3.68, "PBE0-D3(BJ)": 3.47, "r²SCAN-D4": 3.16, "B2GP-PLYP-D3(BJ)": 3.53, "CCSD(T)": 3.63}, "agreement": "They agree on its sign, and span 0.52 eV (14% of ωB97M-V's).", "of_which_eV": {"zero-point": 0.1, "spin–orbit": 0.01}}, "anion's_vertical_detachment_energy": {"eV": {"ωB97M-V": 4.27, "PBE0-D3(BJ)": 4.06, "r²SCAN-D4": 3.58, "B2GP-PLYP-D3(BJ)": 3.99, "CCSD(T)": 4.14}, "agreement": "They agree on its sign, and span 0.69 eV (16% of ωB97M-V's).", "of_which_eV": {"spin–orbit": 0.01}}, "the_ion's_relaxation_from_the_neutral's_structure_in_ωB97M-V_eV": -0.52, "the_extra_electron's_orbital_in_the_relaxed_anion_in_ωB97M-V": {"percent_on": {"Mo 4d": 68, "F 2p": 23, "beyond the free atoms' filled and partly filled shells": 5}, "rms_radius_Å": 1.3, "without_that_electron_it_is_a": "singlet"}}, "breaking": {"a_threshold_is": "The least energy that an electron has to bring, for two parts at rest in their lowest forms. An ion can appear later than that, since no barrier or rate of breaking is calculated, and attachment happens only at the molecule's resonances, which aren't calculated either. A negative threshold means that the step gives out energy. To break a bond into neutrals or an ion pair, an electron usually has to excite the molecule first, which can take several eV more than the energy given. Only the breaks that are listed were calculated, and another, such as one within a ligand or the loss of H2 or HX, may need less.", "breaks": [{"parts": [{"species": "MoF5", "name": "molybdenum pentafluoride", "spins": {"MoF5": "doublet", "MoF5⁺": "singlet", "MoF5⁻": "triplet"}, "in_ωB97M-V_eV": {"adiabatic ionisation energy": 10.23, "adiabatic electron affinity": 3.35}}, {"species": "CH3", "name": "methyl radical", "spins": {"CH3": "doublet", "CH3⁺": "singlet", "CH3⁻": "singlet"}, "in_ωB97M-V_eV": {"adiabatic ionisation energy": 9.74, "adiabatic electron affinity": 0.05}}], "thresholds": [{"bond dissociation energy at 0 K": "MoMeF5 → MoF5 + CH3", "eV": {"ωB97M-V": 0.97, "PBE0-D3(BJ)": 1.03, "r²SCAN-D4": 1.22, "B2GP-PLYP-D3(BJ)": 1.06, "CCSD(T)": 1.09}, "agreement": "They agree on its sign, and span 0.25 eV (26% of ωB97M-V's).", "of_which_eV": {"zero-point": -0.24, "spin–orbit": -0.01}}, {"dissociative ionisation": "e⁻ + MoMeF5 → MoF5⁺ + CH3 + 2 e⁻", "eV": {"ωB97M-V": 11.2, "PBE0-D3(BJ)": 11.09, "r²SCAN-D4": 10.9, "B2GP-PLYP-D3(BJ)": 11.03, "CCSD(T)": 11.19}, "agreement": "They agree on its sign, and span 0.30 eV (3% of ωB97M-V's).", "of_which_eV": {"zero-point": -0.19, "spin–orbit": 0.0}, "dissociation_energy_of_MoMeF5⁺_into_these_in_ωB97M-V_eV": 2.85}, {"dissociative ionisation": "e⁻ + MoMeF5 → MoF5 + CH3⁺ + 2 e⁻", "eV": {"ωB97M-V": 10.71, "PBE0-D3(BJ)": 11.02, "r²SCAN-D4": 11.37, "B2GP-PLYP-D3(BJ)": 10.83, "CCSD(T)": 10.9}, "agreement": "They agree on its sign, and span 0.66 eV (6% of ωB97M-V's).", "of_which_eV": {"zero-point": -0.2, "spin–orbit": -0.01}, "dissociation_energy_of_MoMeF5⁺_into_these_in_ωB97M-V_eV": 2.36}, {"dissociative attachment": "e⁻ + MoMeF5 → MoF5⁻ + CH3", "eV": {"ωB97M-V": -2.37, "PBE0-D3(BJ)": -2.14, "r²SCAN-D4": -1.66, "B2GP-PLYP-D3(BJ)": -2.19, "CCSD(T)": -2.28}, "agreement": "They agree on its sign, and span 0.71 eV (30% of ωB97M-V's).", "of_which_eV": {"zero-point": -0.28, "spin–orbit": 0.0}, "dissociation_energy_of_MoMeF5⁻_into_these_in_ωB97M-V_eV": 1.31}, {"dissociative attachment": "e⁻ + MoMeF5 → MoF5 + CH3⁻", "eV": {"ωB97M-V": 0.92, "PBE0-D3(BJ)": 1.1, "r²SCAN-D4": 1.35, "B2GP-PLYP-D3(BJ)": 1.11, "CCSD(T)": 1.03}, "agreement": "They agree on its sign, and span 0.43 eV (47% of ωB97M-V's).", "of_which_eV": {"zero-point": -0.27, "spin–orbit": -0.01}, "dissociation_energy_of_MoMeF5⁻_into_these_in_ωB97M-V_eV": 4.61}, {"ion pair": "e⁻ + MoMeF5 → MoF5⁻ + CH3⁺ + e⁻", "eV": {"ωB97M-V": 7.36, "PBE0-D3(BJ)": 7.85, "r²SCAN-D4": 8.49, "B2GP-PLYP-D3(BJ)": 7.58, "CCSD(T)": 7.53}, "agreement": "They agree on its sign, and span 1.13 eV (15% of ωB97M-V's).", "of_which_eV": {"zero-point": -0.23, "spin–orbit": 0.0}}]}, {"parts": [{"species": "MoMeF4", "name": "tetrafluoro(methyl)molybdenum", "spins": {"MoMeF4": "doublet", "MoMeF4⁺": "singlet", "MoMeF4⁻": "triplet"}, "in_ωB97M-V_eV": {"adiabatic ionisation energy": 9.4, "adiabatic electron affinity": 2.83}}, {"species": "F", "name": "fluorine atom", "spins": {"F": "doublet", "F⁺": "triplet", "F⁻": "singlet"}, "in_ωB97M-V_eV": {"adiabatic ionisation energy": 17.43, "adiabatic electron affinity": 3.34}}], "thresholds": [{"bond dissociation energy at 0 K": "MoMeF5 → MoMeF4 + F", "eV": {"ωB97M-V": 3.11, "PBE0-D3(BJ)": 3.13, "r²SCAN-D4": 3.64, "B2GP-PLYP-D3(BJ)": 3.22, "CCSD(T)": 3.21}, "agreement": "They agree on its sign, and span 0.53 eV (17% of ωB97M-V's).", "of_which_eV": {"zero-point": -0.13, "spin–orbit": -0.01}}, {"dissociative ionisation": "e⁻ + MoMeF5 → MoMeF4⁺ + F + 2 e⁻", "eV": {"ωB97M-V": 12.5, "PBE0-D3(BJ)": 12.4, "r²SCAN-D4": 12.61, "B2GP-PLYP-D3(BJ)": 12.45, "CCSD(T)": 12.51}, "agreement": "They agree on its sign, and span 0.21 eV (2% of ωB97M-V's).", "of_which_eV": {"zero-point": -0.09, "spin–orbit": 0.0}, "dissociation_energy_of_MoMeF5⁺_into_these_in_ωB97M-V_eV": 4.15}, {"dissociative ionisation": "e⁻ + MoMeF5 → MoMeF4 + F⁺ + 2 e⁻", "eV": {"ωB97M-V": 20.53, "PBE0-D3(BJ)": 20.56, "r²SCAN-D4": 21.16, "B2GP-PLYP-D3(BJ)": 20.59, "CCSD(T)": 20.53}, "agreement": "They agree on its sign, and span 0.63 eV (3% of ωB97M-V's).", "of_which_eV": {"zero-point": -0.13, "spin–orbit": 0.0}, "dissociation_energy_of_MoMeF5⁺_into_these_in_ωB97M-V_eV": 12.18}, {"dissociative attachment": "e⁻ + MoMeF5 → MoMeF4⁻ + F", "eV": {"ωB97M-V": 0.27, "PBE0-D3(BJ)": 0.46, "r²SCAN-D4": 1.16, "B2GP-PLYP-D3(BJ)": 0.46, "CCSD(T)": 0.36}, "agreement": "They agree on its sign, and span 0.89 eV (330% of ωB97M-V's).", "of_which_eV": {"zero-point": -0.18, "spin–orbit": -0.01}, "dissociation_energy_of_MoMeF5⁻_into_these_in_ωB97M-V_eV": 3.96}, {"dissociative attachment": "e⁻ + MoMeF5 → MoMeF4 + F⁻", "eV": {"ωB97M-V": -0.23, "PBE0-D3(BJ)": -0.09, "r²SCAN-D4": 0.35, "B2GP-PLYP-D3(BJ)": -0.14, "CCSD(T)": -0.14}, "agreement": "They disagree on its sign, and span 0.58 eV (252% of ωB97M-V's).", "of_which_eV": {"zero-point": -0.13, "spin–orbit": 0.0}, "dissociation_energy_of_MoMeF5⁻_into_these_in_ωB97M-V_eV": 3.46}, {"ion pair": "e⁻ + MoMeF5 → MoMeF4⁺ + F⁻ + e⁻", "eV": {"ωB97M-V": 9.17, "PBE0-D3(BJ)": 9.18, "r²SCAN-D4": 9.32, "B2GP-PLYP-D3(BJ)": 9.1, "CCSD(T)": 9.17}, "agreement": "They agree on its sign, and span 0.22 eV (2% of ωB97M-V's).", "of_which_eV": {"zero-point": -0.09, "spin–orbit": 0.0}}]}], "notes": ["In ωB97M-V the lowest dissociative ionisation here is e⁻ + MoMeF5 → MoF5 + CH3⁺ + 2 e⁻, at 10.71 eV. Another is lower in r²SCAN-D4.", "In ωB97M-V the lowest dissociative attachment here is e⁻ + MoMeF5 → MoF5⁻ + CH3, at -2.37 eV. It's the lowest in the other methods too."]}, "structures": [{"species": "MoMeF5", "spin": "singlet", "in_ωB97X-D3(BJ)": {"parts": [{"part": "Mo", "count": 1, "Hirshfeld_charge_e": 1.07}, {"part": "Me", "count": 1, "distances_Å": {"Mo–C": 2.11}, "Hirshfeld_charge_e": -0.02}, {"part": "F", "count": 3, "distances_Å": {"Mo–F": 1.839}, "Hirshfeld_charge_e": -0.2}, {"part": "F", "count": 2, "distances_Å": {"Mo–F": 1.833}, "Hirshfeld_charge_e": -0.22}], "angles_degrees": {"C–Mo–F": [75, 81, 82, 129], "F–Mo–F": [80, 82, 84, 93, 133, 140, 141]}, "zero_point_energy_eV": 1.359, "atoms_Å": "Mo 0.000 0.000 0.000; C -0.784 -1.849 -0.646; H -0.509 -1.942 -1.697; H -1.858 -1.839 -0.494; H -0.282 -2.612 -0.050; F 1.466 -0.942 -0.588; F 0.723 1.362 -0.991; F -1.205 -0.281 1.364; F 1.063 0.365 1.448; F -1.513 0.626 -0.843"}}, {"species": "MoMeF5⁺", "spin": "doublet", "⟨S²⟩_in_ωB97M-V": 0.75, "starts_relaxed": {"by the learned potential": 18, "by DFT": 4}, "in_ωB97X-D3(BJ)": {"parts": [{"part": "Mo", "count": 1, "Hirshfeld_charge_e": 1.2, "Hirshfeld_spin": 0.79}, {"part": "Me", "count": 1, "distances_Å": {"Mo–C": 3.378}, "Hirshfeld_charge_e": 0.35, "Hirshfeld_spin": 0.0}, {"part": "F", "count": 2, "distances_Å": {"Mo–F": 1.772}, "Hirshfeld_charge_e": -0.11, "Hirshfeld_spin": 0.02}, {"part": "F", "count": 2, "distances_Å": {"Mo–F": 1.798}, "Hirshfeld_charge_e": -0.14, "Hirshfeld_spin": 0.08}, {"part": "F", "count": 1, "distances_Å": {"Mo–F": 2.146}, "Hirshfeld_charge_e": -0.06, "Hirshfeld_spin": 0.01}], "angles_degrees": {"C–Mo–F": [18, 66, 87, 94, 164], "F–Mo–F": [83, 96, 99, 111, 114, 131, 178]}, "zero_point_energy_eV": 1.378, "atoms_Å": "Mo 0.000 0.000 0.000; C -2.098 -2.270 -1.361; H -1.504 -3.003 -1.898; H -3.010 -1.988 -1.879; H -2.254 -2.516 -0.314; F 1.290 -0.811 -0.904; F -1.024 1.377 -0.436; F -0.759 -1.109 1.195; F 1.075 0.902 1.114; F -1.280 -1.037 -1.376"}}, {"species": "MoMeF5⁻", "spin": "doublet", "⟨S²⟩_in_ωB97M-V": 0.75, "starts_relaxed": {"by the learned potential": 18, "by DFT": 3}, "in_ωB97X-D3(BJ)": {"parts": [{"part": "Mo", "count": 1, "Hirshfeld_charge_e": 0.83, "Hirshfeld_spin": 0.83}, {"part": "Me", "count": 1, "distances_Å": {"Mo–C": 2.141}, "Hirshfeld_charge_e": -0.27, "Hirshfeld_spin": 0.01}, {"part": "F", "count": 2, "distances_Å": {"Mo–F": 1.907}, "Hirshfeld_charge_e": -0.33, "Hirshfeld_spin": 0.06}, {"part": "F", "count": 1, "distances_Å": {"Mo–F": 1.858}, "Hirshfeld_charge_e": -0.27, "Hirshfeld_spin": -0.01}, {"part": "F", "count": 1, "distances_Å": {"Mo–F": 1.88}, "Hirshfeld_charge_e": -0.28, "Hirshfeld_spin": 0.0}, {"part": "F", "count": 1, "distances_Å": {"Mo–F": 1.939}, "Hirshfeld_charge_e": -0.36, "Hirshfeld_spin": 0.04}], "angles_degrees": {"C–Mo–F": [79, 90, 91, 93, 160], "F–Mo–F": [81, 86, 91, 94, 107, 171, 172]}, "zero_point_energy_eV": 1.258, "atoms_Å": "Mo 0.000 0.000 0.000; C -0.845 -1.832 -0.719; H -0.807 -1.804 -1.814; H -1.882 -1.921 -0.391; H -0.262 -2.680 -0.356; F 1.751 -0.745 -0.127; F 0.296 0.645 -1.717; F -0.410 -0.877 1.612; F 0.634 1.347 1.242; F -1.697 0.861 -0.124"}}], "notes_on_the_results": {"doubts": ["CCSD(T) is unsure, since its triples move it by 0.84 eV for e⁻ + MoMeF5 → MoF5⁻ + CH3⁺ + e⁻ (and over 0.6 eV for the anion's vertical detachment energy and 2 more thresholds).", "The triplet of MoMeF4⁺ lies too close to its singlet to be sure of its spin."]}, "run_times": ["ωB97X-D3(BJ) relaxations of a neutral species, with its vibrations, and its single points in four functionals and with spin–orbit coupling, and its ions at that structure, its Hartree–Fock orbitals and its dipole in small fields, in PySCF, 2 runs (9 to 10 atoms): 839 to 868 s each on 8 vCPUs (AMD EPYC).", "CCSD(T) in a quadruple-zeta basis, in PySCF, 18 runs (6 to 10 atoms): 188 to 8,822 s each on 32 vCPUs (AMD EPYC, Intel Xeon).", "search over the ions' shapes, conformers and spins, with the learned potential OrbMol-v2, 4 runs (4 to 10 atoms): 24 to 46 s each on 4 vCPUs (AMD EPYC, Intel Xeon).", "ωB97X-D3(BJ) relaxations of a cation, with its vibrations, and its single points in four functionals and with spin–orbit coupling, in PySCF, 2 runs (9 to 10 atoms): 516 to 870 s each on 8 vCPUs (AMD EPYC, Intel Xeon).", "ωB97X-D3(BJ) relaxations of an anion, with its vibrations, and its single points in four functionals and with spin–orbit coupling, in PySCF, 2 runs (9 to 10 atoms): 807 to 999 s each on 8 vCPUs (AMD EPYC).", "ωB97X-D3(BJ) relaxations of a neutral species, with its vibrations, and its single points in four functionals and with spin–orbit coupling, and its ions at that structure, its Hartree–Fock orbitals and its dipole in small fields, in PySCF, 3 runs (1 to 6 atoms): 14 to 925 s each on 4 vCPUs (AMD EPYC).", "ωB97X-D3(BJ) relaxations of a cation, with its vibrations, and its single points in four functionals and with spin–orbit coupling, in PySCF, 3 runs (1 to 6 atoms): 10 to 471 s each on 4 vCPUs (AMD EPYC).", "ωB97X-D3(BJ) relaxations of an anion, with its vibrations, and its single points in four functionals and with spin–orbit coupling, in PySCF, 3 runs (1 to 6 atoms): 13 to 2,392 s each on 4 vCPUs (AMD EPYC).", "CCSD(T) in a quadruple-zeta basis, in PySCF, 6 runs (1 to 4 atoms): 7 to 14 s each on 4 vCPUs (AMD EPYC).", "search over shapes, conformers and spins, with the learned potential OrbMol-v2 (9 atoms): 18 s on 4 vCPUs (Intel Xeon)."]}